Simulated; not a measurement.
{"what": "The least recoil energy that knocks O off a surface, as in sputtering and in the ion step of plasma atomic layer etching", "surface": "fluorinated bixbyite In₂O₃(111), with 3.4 bridging F per nm²", "kick": "It's given to the O atom, 25° from the outward normal, towards one azimuth that was drawn at random from those with no atom straight ahead.", "series": "Other records change the material, its ending, the modifier, its coverage, the kicked atoms or the angle.", "method": "Born–Oppenheimer molecular dynamics in plane-wave PAW DFT, with r²SCAN in VASP, a cutoff of 400 eV and no dipole correction. It has Γ alone, Gaussian smearing of 0.08 eV, whose free energy it follows, and the PAW files F, In_d and O.", "search": "The kicked atoms are given one common velocity, and the rest start still, at 0 K. Velocity Verlet moves them on VASP's forces, with no thermostat and a time step that keeps each move under about 0.1 Å. As bonds stretch, the electrons are solved again from spin-polarised starts, and a lower state is taken. A trial near the threshold then goes back to about where that state became the lower. The energy that it still gains is added to the outward motion of the kicked atoms and their ligands. A trial ends once the leading atom has turned back, or has come clear, with whatever it carries, by 2.5 Å more than the covalent radii's sum and at least 4 Å, or by 0.8 Å less once it's over the whole slab and pulled by under 0.2 eV/Å. One that does neither in 1.6 ps or 700 steps, or that nears the slab's next image, counts as not leaving. One that is clear counts as leaving if it has energy to spare. That is its kinetic energy along the normal, less the binding that remains and the numerical drift of the total energy, of which a hot molecule, or one with atoms that weren't kicked, is charged only its rise's share. The binding comes from the slab and the fragment calculated apart, each neutral and as it stands. Kicks are tried until one that takes it off and one that doesn't lie within 6%. That assumes that a stronger kick never does less, which can fail where the atom runs into others or can take them with it. Where that seemed likely, a weaker kick was tried too.", "limits": "This is one site and one direction, and counts only the first flight. What leaves is taken to be neutral, and the electrons stay in their lowest state that was found. Their total spin is free to change, which a real flight may be too quick for, and would then cost more. There are no vibrations, which would spread the threshold, and no spin–orbit coupling, which would lower it for a heavy open-shell atom. It isn't the ion energy at which sputtering begins, since an ion passes on only part of its energy, and that has to be turned outwards.", "check_against_measurements": "Three thresholds in r²SCAN were checked against electron-beam damage. A threshold's largest part is the energy to free an atom, which was checked by 24 elements' cohesive energies, without zero-point or spin–orbit terms. In r²SCAN those are a mean of 0.36 eV (6%) off, and the differences between elements 0.51 eV (25%), of which 94% have the right sign. The three thresholds meet the marks that were set beforehand, and those differences miss theirs, of 20%. Neither check has a surface of this sort, so it's unchecked.", "slab": "In₄₈F₁₂O₆₆, over 178 Å². The slab was cut from the bulk crystal, with 3 trilayers, of which the lowest is held. Some of the top layer's O were each exchanged for two F, at places that were sought with the learned potential PET-MAD and ranked in r²SCAN+rVV10. Its back has the same ending, which is held too. Its lattice is r²SCAN+rVV10's, from our DFT code. Its free atoms were relaxed in r²SCAN in VASP, to a largest force of 0.04 eV/Å.", "threshold_in_r²SCAN": {"eV": 7.51, "between_eV": [7.305, 7.707], "found": "as the middle of those two kicks, to within 2.7%", "the_O_leaves_just_above_it_as": "O", "ratio_to_the_frozen_removal_energy": 1.2}, "the_kicked_atoms": {"about": "In r²SCAN, before the kick. Bonds are judged by distance, up to 1.25 times the covalent radii's sum, but none is counted between a compound's cations, and only one for an H on a non-metal. Bader's charges scatter by about 0.1 e between like atoms.", "kicked_mass_Da": 16.0, "depth_of_the_O_under_the_highest_atom_Å": 0.63, "bonds_to_the_rest_Å": {"O–In": [2.11, 2.13, 2.15]}, "Bader_charges_e": {"the_kicked_O": -1.21, "mean_of_the_atoms_that_hold_it": {"In": 1.93}}, "the_slab's_gap_on_these_k_points_eV": 1.75}, "frozen_removal_energy": {"about": "The energy to take the kicked atoms far away with every atom frozen, theirs and the slab's, as single points on the r²SCAN structure. The slab and the free atoms are each neutral, and each the lowest that a few starting spins led to. The other methods start from r²SCAN's electronic states, and only rVV10 has long-range dispersion. Nothing relaxes, so it's more than a desorption energy.", "eV": {"r²SCAN": 6.26, "r²SCAN+rVV10": 6.33, "PBEsol": 6.35, "RPBE": 5.55, "HSE06": 6.05}, "the_methods": "agree that it costs energy", "spread_eV": 0.79, "spread_%_of_r²SCAN's": 12.7, "moments_in_r²SCAN_μB": {"free O": 2, "the slab that is left": 0.0}}, "trials_in_r²SCAN": [{"kick_eV": 7.305, "outcome": "the O turned back", "after_fs": 172, "steps_calculated": 76, "highest_rise_Å": 2.99, "gained_by_changes_of_spin_state_eV": 0.07, "drift_of_the_total_energy_%_of_the_kick": 0.7}, {"kick_eV": 7.707, "outcome": "O leaves", "after_fs": 85, "steps_calculated": 51, "highest_rise_Å": 3.36, "kinetic_energy_along_the_normal_eV": 0.28, "binding_that_remains_eV": 0.08, "spare_eV": 0.11, "gained_by_changes_of_spin_state_eV": 0.07, "drift_of_the_total_energy_%_of_the_kick": 1.0}, {"kick_eV": 8.131, "outcome": "O leaves", "after_fs": 70, "steps_calculated": 48, "highest_rise_Å": 3.37, "kinetic_energy_along_the_normal_eV": 0.65, "binding_that_remains_eV": 0.09, "spare_eV": 0.5, "gained_by_changes_of_spin_state_eV": 0.08, "drift_of_the_total_energy_%_of_the_kick": 0.8}, {"kick_eV": 9.995, "outcome": "O leaves", "after_fs": 48, "steps_calculated": 44, "highest_rise_Å": 3.32, "kinetic_energy_along_the_normal_eV": 2.32, "binding_that_remains_eV": 0.1, "spare_eV": 2.14, "gained_by_changes_of_spin_state_eV": 0.06, "drift_of_the_total_energy_%_of_the_kick": 0.8}], "the_slowest_flight_that_left": {"about": "In r²SCAN, after the kick of 7.707 eV. The rise, the kinetic energy and the pull are along the normal, for the centre of mass of the kicked atoms with any ligands that hung on them, less any that have broken away. Their moment is that within the PAW spheres, which hold only part of it.", "columns": ["fs", "rise_Å", "kinetic_energy_eV", "the_cell's_potential_energy_eV", "pull_back_eV_per_Å", "moment_μB"], "rows": [[6.69, 0.57, 5.49, 1.16, 2.69, 0.0], [13.16, 1.06, 3.83, 2.98, 4.01, 0.0], [21.05, 1.53, 2.24, 4.47, 2.72, 0.69], [32.16, 2.03, 1.3, 5.25, 1.7, 1.17], [47.5, 2.54, 0.64, 5.92, 0.9, 1.32], [67.94, 3.02, 0.35, 6.18, 0.3, 1.44]], "hardest_pull_eV_per_Å": 4.13, "at_a_rise_of_Å": 1.22, "as_O_comes_clear": {"angle_from_the_normal_deg": 59, "kinetic_energy_of_its_sideways_motion_eV": 0.76, "kinetic_energy_of_the_slab_eV": 0.53, "largest_move_of_an_atom_of_the_slab_Å": 0.35}}, "least_energy_of_a_particle_that_could_give_the_kick": {"about": "By the kinematics of one elastic head-on collision, from the r²SCAN threshold. They hold only for one direct hit from behind the atom, as by an electron that has crossed a thin foil, and aren't thresholds for a plasma's ions.", "an_ion_eV": {"He": 11.7, "Ne": 7.61, "Ar": 9.19, "Kr": 13.9, "Xe": 19.4}, "an_electron_keV": 52.1}, "tests_of_the_method": {"The frozen removal energy in r²SCAN on a shifted 2×2 mesh": {"eV": 6.47, "difference_eV": 0.22, "difference_%": 3.5}, "The frozen removal energy in r²SCAN with harder or semicore PAW files at 600 eV": {"eV": 6.27, "difference_eV": 0.01, "difference_%": 0.2}}, "structure": {"about": "In Å, with atoms counted from 0.", "cell": [[14.324, 0.0, 0.0], [-7.162, 12.405, 0.0], [0.0, 0.0, 22.6]], "symbols": ["F", "F", "F", "F", "F", "F", "O", "O", "O", "O", "O", "O", "O", "O", "O", "In", "In", "In", "In", "In", "In", "In", "In", "In", "In", "In", "In", "In", "In", "In", "In", "O", "O", "O", "O", "O", "O", "O", "O", "O", "O", "O", "O", "O", "O", "O", "O", "O", "O", "O", "O", "O", "O", "O", "O", "In", "In", "In", "In", "In", "In", "In", "In", "In", "In", "In", "In", "In", "In", "In", "In", "O", "O", "O", "O", "O", "O", "O", "O", "O", "O", "O", "O", "O", "O", "O", "O", "O", "O", "O", "O", "O", "O", "O", "O", "In", "In", "In", "In", "In", "In", "In", "In", "In", "In", "In", "In", "In", "In", "In", "In", "O", "O", "O", "O", "O", "O", "O", "O", "O", "F", "F", "F", "F", "F", "F"], "positions": [[5.206, 8.733, 2.0], [12.12, 3.526, 2.0], [4.151, 0.143, 2.001], [1.662, 9.144, 2.285], [-1.592, 9.274, 2.285], [-0.077, 6.39, 2.285], [0.23, 12.391, 2.653], [3.451, 6.006, 2.653], [-3.689, 6.41, 2.653], [7.274, 6.145, 2.839], [8.844, 3.03, 2.839], [5.36, 3.228, 2.839], [8.93, 9.038, 2.889], [10.521, 0.148, 2.889], [2.026, 3.216, 2.889], [3.485, 8.084, 3.189], [-1.586, 11.382, 3.19], [-1.907, 5.341, 3.19], [5.366, 5.315, 3.258], [9.079, 5.097, 3.258], [7.034, 1.99, 3.258], [10.812, 2.217, 3.339], [6.994, 8.256, 3.339], [3.672, 1.93, 3.34], [-0.003, 8.269, 3.432], [1.789, 11.287, 3.535], [1.715, 5.209, 3.535], [-3.512, 8.311, 3.536], [-5.401, 10.977, 3.654], [5.042, 11.591, 3.654], [0.352, 2.24, 3.654], [12.827, 1.309, 3.797], [6.772, 10.455, 3.797], [1.878, 0.639, 3.798], [3.502, 10.012, 4.106], [-3.265, 10.432, 4.107], [-0.246, 4.362, 4.107], [5.2, 7.438, 4.201], [5.278, 0.785, 4.202], [11.001, 4.179, 4.202], [1.661, 7.307, 4.317], [-0.001, 10.191, 4.318], [-1.668, 7.31, 4.318], [7.315, 2.242, 5.343], [5.44, 4.944, 5.343], [8.718, 5.217, 5.343], [10.549, 1.846, 5.556], [3.481, 2.341, 5.555], [7.445, 8.213, 5.557], [1.931, 4.874, 5.725], [-3.91, 8.291, 5.726], [1.971, 11.643, 5.726], [0.288, 2.02, 5.845], [5.263, 11.647, 5.846], [-5.562, 11.14, 5.845], [10.494, 4.055, 6.22], [5.423, 1.284, 6.221], [5.559, 7.062, 6.22], [6.885, 10.179, 6.18], [2.06, 0.874, 6.178], [12.531, 1.349, 6.181], [7.156, 4.134, 6.396], [-0.005, 4.139, 6.332], [3.574, 10.332, 6.331], [-3.58, 10.335, 6.331], [3.82, 4.212, 6.503], [8.756, 1.206, 6.505], [8.897, 6.981, 6.505], [1.785, 6.924, 6.49], [0.271, 10.49, 6.49], [-2.061, 7.394, 6.49], [1.89, 9.024, 6.821], [-0.294, 6.254, 6.819], [-1.603, 9.532, 6.819], [-3.259, 12.371, 6.962], [5.179, 9.038, 6.965], [-1.929, 3.397, 6.964], [3.76, 6.425, 7.159], [10.843, 5.932, 7.16], [6.876, 0.046, 7.16], [5.596, 3.034, 7.418], [8.889, 3.331, 7.416], [6.988, 6.034, 7.418], [1.663, 0.974, 8.331], [7.171, 10.476, 8.333], [12.649, 0.957, 8.335], [3.332, 4.08, 8.514], [9.026, 7.476, 8.515], [9.12, 0.849, 8.516], [0.252, 3.928, 8.559], [-3.889, 10.218, 8.56], [3.631, 10.661, 8.559], [-1.872, 7.63, 8.867], [0.38, 10.211, 8.868], [1.489, 6.97, 8.869], [-0.351, 6.034, 9.022], [2.11, 9.087, 9.025], [-1.764, 9.691, 9.021], [-3.663, 12.354, 9.148], [-1.71, 3.058, 9.149], [5.367, 9.398, 9.15], [0.0, 0.0, 9.198], [10.649, 6.344, 9.374], [7.328, 0.008, 9.374], [3.503, 6.053, 9.375], [7.277, 6.283, 9.511], [5.237, 3.161, 9.512], [8.961, 2.958, 9.51], [1.893, 2.926, 9.5], [8.748, 9.3, 9.498], [10.84, 0.178, 9.499], [-2.017, 5.056, 9.812], [3.792, 8.132, 9.814], [-1.778, 11.624, 9.811], [8.964, 5.052, 9.93], [5.462, 5.238, 9.932], [7.052, 2.115, 9.931], [10.893, 2.252, 10.071], [3.662, 1.842, 10.071], [6.925, 8.309, 10.072], [0.058, 1.88, 10.384], [5.51, 11.503, 10.381], [-5.558, 11.425, 10.381], [-4.126, 8.145, 10.701], [2.173, 4.757, 10.702], [1.957, 11.904, 10.701]], "held_atoms": [0, 1, 2, 3, 4, 5, 6, 7, 8, 9, 10, 11, 12, 13, 14, 15, 16, 17, 18, 19, 20, 21, 22, 23, 24, 25, 26, 27, 28, 29, 30, 31, 32, 33, 34, 35, 36, 37, 38, 39, 40, 41, 42], "kicked_atoms": [117], "direction_of_the_kick": [-0.412, 0.093, 0.906], "moves_of_over_0.2_Å_by_the_end_of_the_trial_at_7.707_eV": {"O 85": [-0.09, 0.08, 0.24], "O 88": [0.19, 0.19, 0.23], "In 107": [-0.09, 0.05, 0.21], "In 110": [-0.02, -0.2, 0.13], "O 117": [-2.74, 0.22, 3.36]}}, "run_times": ["r²SCAN relaxation in VASP (126 atoms): 1,113 s on 32 vCPUs (AMD EPYC).", "single point in VASP (r²SCAN), 9 runs (125 to 126 atoms): 167 to 6,088 s each on 32 vCPUs (AMD EPYC, Intel Xeon).", "single points of a free atom or molecule in VASP, in several spin states (r²SCAN), 2 runs (1 atoms): 37 to 46 s each on 16 vCPUs (AMD EPYC).", "a leg of a r²SCAN trajectory in VASP, 18 runs (126 atoms): 2,219 to 6,627 s each on 32 vCPUs (AMD EPYC, Intel Xeon).", "single points in VASP (r²SCAN, r²SCAN+rVV10, PBEsol, RPBE), 2 runs (125 to 126 atoms): 310 to 611 s each on 32 vCPUs (AMD EPYC).", "single points of a free atom or molecule in VASP, in several spin states (r²SCAN, r²SCAN+rVV10, PBEsol, RPBE) (1 atoms): 45 s on 16 vCPUs (AMD EPYC).", "r²SCAN single point in VASP, with Bader's charges by critic2 (126 atoms): 297 s on 32 vCPUs (AMD EPYC).", "single points in VASP (r²SCAN, HSE06), 2 runs (125 to 126 atoms): 1,625 to 2,102 s each on 32 vCPUs (AMD EPYC).", "single points of a free atom or molecule in VASP, in several spin states (r²SCAN, HSE06) (1 atoms): 55 s on 16 vCPUs (AMD EPYC)."]}